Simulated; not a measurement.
{"formula": "KNaRhF6", "space_group": "P312", "property": "magnetic ordering temperature, exchange couplings and magnons", "method": {"name": "r²SCAN fit to collinear orders' energies, with a classical Monte Carlo", "program": "The DFT code and UppASD 6.0.2", "known_error": "On insulators in our tests, it came within a quarter of the measured ordering temperature for 8 of 17, and was mostly too high."}, "notes": ["These values belong to the calculated collinear order, which may well not be the real one, and another order would have others.", "The couplings are from the energies of collinear orders, with the relaxed crystal held. 14 runs were made, in cells of up to 36 atoms. The k-meshes have 32 to 75 points.", "The model leaves out anisotropy, which can hold a collinear order against a small gain.", "The Curie–Weiss temperature is much rougher than an ordering temperature, and can have the wrong sign where couplings compete.", "A coupling's neighbours are the number of such pairs that an atom of its first site has, on average.", "With the same couplings, quantum spins S would have mean-field and Curie–Weiss temperatures (S + 1)/S times as large as these classical ones.", "The remaining notes are on the crystal's structure and ground state.", "r²SCAN can choose the wrong magnetic order, or give one to a crystal that really has none."], "caution": "Some of these results are doubtful; see the notes after them.", "structure": {"cell": {"a": 5.635, "c": 5.483}, "sites": [["K", "1a", 0, 0, 0], ["Na", "1d", "1/3", "2/3", 0.5], ["Rh", "1f", "2/3", "1/3", 0.5], ["F", "6l", 0.3892, 0.0492, 0.6984]], "relaxed_in": "r²SCAN", "starting_structure": "a calculated one from the Alexandria database"}, "values": {"neel_temperature_K": null, "mean_field_temperature_K": null, "curie_weiss_temperature_K": -1.6, "model_keeps_the_order": false, "magnon_bandwidth_meV": null, "mean_spins_with_what_they_induce_μB": {"Rh": 1.0}, "chief_couplings": [{"pair": "Rh–Rh", "distance_Å": 5.48, "neighbours": 2, "spins": "opposed", "J_meV": -0.18}, {"pair": "Rh–Rh", "distance_Å": 5.63, "neighbours": 6, "spins": "67% opposed", "J_meV": -0.01}, {"pair": "Rh–Rh", "distance_Å": 7.86, "neighbours": 6, "spins": "33% opposed", "J_meV": 0.0}]}, "ground_state": {"method": "r²SCAN", "program": "dft", "energy_above_hull_meV_per_atom": 21, "magnetic_order": "antiferromagnetic", "kind_of_order_is_decided_in_this_method": false}, "notes_on_the_results": {"notes": ["They are fitted to E = −Σ J e·e over pairs of unit vectors, so a positive J favours parallel spins. There are 4 couplings, out to 7.9 Å, which take in those of longer bonds. Of the couplings, 1 is too small to tell from none, and taken as none. The fit misses the energies by 0.00 meV per spin, where those energies span 0.39 meV per spin.", "All of one atom's couplings add up to: Rh +0.37 meV. In such a sum each counts as positive where it favours this order. In the model, parallel spins lie 0.39 meV per spin above this order, with the structure held.", "Cooled in UppASD, the model ends in a spiral or canted state, 0.01 meV per spin below this order. That gain is 2.6% of the cooled state's energy. In that state the Rh–Rh pairs at 5.63 Å that are parallel in this order have a mean cosine of −0.50, and the Rh–Rh pairs at 5.63 Å that are opposed in this order have a mean cosine of −0.50.", "In a classical Monte Carlo (UppASD) the cooled state orders at 0.46 K, against 1.5 K in mean field. Since that state isn't the collinear order that was calculated, neither of its temperatures is given as a value.", "The remaining notes are on the crystal's structure and ground state.", "The magnetic order is undecided, since the lowest states are too close to rank with confidence.", "The gap depends on the order: in r²SCAN and on the same k-points, another state, with a net moment of 1.0 μB per formula unit, has a gap that is 0.11 eV narrower.", "Without a U, the gap in r²SCAN of a compound with moments on an open d shell can be several times too narrow.", "The ground state leaves out spin–orbit coupling, which is strong on Rh, and can change or remove the moments, and with them the order and any gap."]}, "run_times": {"this_property": ["r²SCAN single point, 12 runs (spin-polarised): from 9 s (18 atoms, 75 k-points) to 59 s (36 atoms, 45 k-points) on 16 vCPUs, summing to 5.8 min.", "r²SCAN single point, 2 runs (18 atoms, 75 k-points, spin-polarised): 22 to 29 s each on 4 vCPUs (Intel Xeon).", "UppASD, classical Heisenberg Monte Carlo temperature scan with the model's ground state (2 spins and 14 couplings per cell, supercells of some thousands of spins): 27 s on 16 vCPUs (AMD EPYC).", "Together these used 1.7 vCPU-hours."]}}